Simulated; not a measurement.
{"formula": "LiYbBi", "space_group": "Pnma", "property": "orbital make-up of the electronic states", "method": {"name": "r²SCAN+rVV10, with Löwdin's projections of the states", "program": "our DFT code", "known_error": "In our tests on 61 crystals, our DFT code and VASP agreed within 0.05 eV on a centre and 1 point on a share nine times in ten, but another choice of orbitals often changes a share by 10 to 60% of itself, and typically moves a centre by 0.1 eV, or by 0.3 for an early metal's d and 0.7 for a metal's p."}, "notes": ["Our DFT code projects the states on free atoms' orbitals, made orthogonal by Löwdin's method, and our own script averages over energy, so counts and shares are approximate.", "A shell's centre is the mean energy of the middle 80% of its filled states, over all its element's atoms, and its marks are the means around their 10% and 90% points. Its count includes its share of the bonds, so a formally empty shell has one too.", "Energies are from the Fermi level, and states are counted down to −12 eV, or −17 for Yb 5d, Bi 6s and Bi 6p. A shell may have gaps between its marks, so its centre is a mean and needn't be a level. Weight in a distant band can pull a mark far out, and the centre too.", "Densities of states are of both spins, and are converged to about 5%, except beside narrow peaks and in dips. Those at the Fermi level are averaged over about 0.1 eV, so beside a steep edge they take in its tail.", "The rest of the states lies in shells that aren't named, such as most elements' outer s, or in no orbital, as between the atoms. Most metals' empty p shells aren't projected on, so their neighbours' counts and shares take in part of that weight.", "The d shell of Yb is wide enough to take in part of the neighbours' states, so its weight in the filled states and at the Fermi level can be too high.", "These states are calculated without spin–orbit coupling, which would split Bi 6p and Yb 4f.", "The remaining notes are on the crystal's structure and ground state.", "r²SCAN binds trivalent Yb too weakly, by about 0.6 eV for each Yb atom beyond its usual error, and divalent YbCl₂ by 0.4, in our tests against measurement."], "caution": "The crystal's structure or ground state is in some doubt; see the notes after the results.", "values": {"filled_shells": {"Yb 5d": {"electrons_per_atom": 1.6, "centre_eV": null, "lower_mark_eV": null, "upper_mark_eV": -1.4}, "Yb 4f": {"electrons_per_atom": 13.9, "centre_eV": -0.26, "lower_mark_eV": -0.3, "upper_mark_eV": -0.2}, "Bi 6s": {"electrons_per_atom": 1.5, "centre_eV": -11.46, "lower_mark_eV": -11.8, "upper_mark_eV": -10.5}, "Bi 6p": {"electrons_per_atom": 4.1, "centre_eV": -2.96, "lower_mark_eV": -4.4, "upper_mark_eV": -1.9}}, "states_at_the_fermi_level_per_eV_per_atom": 0.22, "mean_states_per_eV_per_atom_in_ranges_from_the_fermi_level": {"−1.5 to 0 eV": 3.13, "−0.3 to 0 eV": null, "0 to 0.3 eV": 0.13, "0 to 1.5 eV": 0.46}, "shares_at_the_fermi_level_percent": {"Yb 4f": 75, "Yb 5d": 17, "Bi 6p": 5, "the rest": 3}, "states_at_the_fermi_level_per_eV_per_atom_of_its_element": {"Yb 5d": 0.11, "Yb 4f": 0.5, "Bi 6s": 0.002, "Bi 6p": 0.035}}, "structure": {"cell": {"a": 7.585, "b": 4.687, "c": 8.342}, "sites": [["Li", "4c", 0.1592, 0.25, 0.0745], ["Yb", "4c", 0.0087, 0.25, 0.7077], ["Bi", "4c", 0.2669, 0.25, 0.4037]], "relaxed_in": "r²SCAN+rVV10", "starting_structure": "a calculated one from the Materials Project"}, "ground_state": {"method": "r²SCAN+rVV10", "program": "our DFT code", "energy_above_hull_meV_per_atom": 0, "magnetic_order": "none"}, "notes_on_the_results": {"notes": ["Part of Yb 5d lies far down, among the s bands, which pull its lower mark down to −11.4 eV, and can pull its centre too, which comes out at −4.05 eV, so neither is given as a value.", "No value is given for the mean density of states from −0.3 to 0 eV, since the k-mesh may be too coarse for it.", "Within 1.5 eV of the Fermi level the density of states, per eV and atom and averaged over about 0.1 eV, is highest (23.70) at −0.25 eV. It stays above half of that from −0.38 to −0.18 eV. Unaveraged, it is under 0.002, as in a gap or a very light band, from about −0.97 to −0.37 eV.", "The remaining notes are on the crystal's structure and ground state.", "r²SCAN puts ytterbium's filled 4f states too high, which often closes a gap. In that functional the crystal's electrons nearly fill whole bands, so the real one may well be a semiconductor."]}, "run_times": {"this_property": ["Our DFT code, r²SCAN+rVV10 single point with density of states (12 atoms, 200 k-points, 1,008-point k-mesh for the density of states): 50 s on 16 vCPUs (AMD EPYC)."]}}